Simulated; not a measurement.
{"formula": "Rb2PaPu2Se6", "space_group": "C2/m", "property": "altermagnetism and spin splitting", "method": {"name": "r²SCAN+rVV10", "program": "dft", "known_error": "Its classing of a given order agreed with a second analysis for all 137 antiferromagnets in our tests, so it is as sure as the calculated order and structure."}, "notes": ["These values belong to the calculated collinear order, which may well not be the real one, and another order would have others.", "The values leave out spin–orbit coupling.", "The remaining notes are on the crystal's structure and ground state.", "Few compounds of Pa have been made, so a missing competing phase is likelier than usual.", "A partly filled 5f shell has several states in r²SCAN, and a calculation can end in one that is up to 0.1 eV per atom above the lowest, with another gap and another ranking of the magnetic orders.", "The moments on protactinium and plutonium are the spins alone, without the orbital moment, which opposes the spin and is usually as large or larger. The real moments on protactinium and plutonium, and their order, may be quite different, or they may vanish. With five 5f electrons plutonium's real moment is about 1 μB at most, and with six it is zero, so a larger spin here doesn't mean a larger real moment.", "r²SCAN puts the filled 5f levels of protactinium and plutonium too high and the empty ones too low, so the real gap may be much wider than r²SCAN's.", "r²SCAN+rVV10 can choose the wrong magnetic order, or give one to a crystal that really has none."], "caution": "The crystal's structure or ground state is in some doubt; see the notes after the results.", "structure": {"cell": {"a": 7.408, "b": 12.714, "c": 8.37, "beta": 107.3}, "sites": [["Rb", "4g", 0, 0.1688, 0], ["Pa", "2c", 0, 0, 0.5], ["Pu", "4h", 0, 0.334, 0.5], ["Se", "4i", 0.2592, 0, 0.3045], ["Se", "8j", 0.2292, 0.1637, 0.6957]], "relaxed_in": "r²SCAN+rVV10", "starting_structure": "a calculated one from the Alexandria database"}, "values": {"is_altermagnet": false, "largest_spin_moment_within_a_sphere_μB": 4.83}, "ground_state": {"method": "r²SCAN+rVV10", "program": "dft", "energy_above_hull_meV_per_atom": 14, "magnetic_order": "antiferromagnetic"}, "notes_on_the_results": {"notes": ["In the calculated order, spins are parallel out to 4.22 Å, and opposed in all of the Pa–Pu pairs at 4.25 Å and in none at 4.26 Å. The real crystal's pattern can be another.", "It isn't an altermagnet, since a translation takes one spin's atoms to the other's, which makes the two spins' bands the same at every k-point. None of the orders that were searched is one.", "The remaining notes are on the crystal's structure and ground state.", "The ground state's band edges weren't searched for again with spin–orbit coupling, so its gap with that may be too wide."]}}